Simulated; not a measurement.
{"formula": "In3GaO6", "space_group": "Ia-3", "property": "point defect", "of": {"defect": "Mg on In's site"}, "method": {"name": "HSE06 supercell at one k-point, with the atoms held where r²SCAN left them after a search in PBEsol, and corrected for its size", "program": "VASP 6.6.1, with our DFT code for the band gap and the permittivities, and pydefect 0.10.1 for the correction", "known_error": "Only two deep acceptors' levels were checked, which were 0.06 and 0.13 eV deeper than measured."}, "notes": ["Charges from +3 to −1 were calculated, in a supercell of 80 atoms whose images lie 9.9 Å apart. There, at one mean-value k-point, away from Γ, VASP relaxed twelve defect structures with PBEsol, and then, with r²SCAN, the best at each charge that the defect held. A relaxation stops, often at its first step in the second functional, once it is predicted to gain under 4 meV more in the first or 8 meV in the second, and that gain is counted. One that runs out of steps may have up to 50 meV left. The size correction (after Kumagai and Oba) uses a static permittivity of 11.2.", "This Mg has no valence electron left to give once the defect's charge is −1, so at +1 the further holes are on the host's atoms, some of which may have formed a new bond. Only the nearest neighbours are listed, so longer bonds may be left out.", "The remaining notes are on the crystal's structure and ground state.", "The gap of an oxide of Zn, Cd, In or tetravalent Sn in r²SCAN is often half the real one."], "caution": "Some of these results are doubtful; see the notes after them.", "values": {"host_band_gap_eV": 2.75, "stable_charges": [1, -1], "transition_levels": [{"charges": "+1/-1", "above_valence_band_eV": 1.08, "below_conduction_band_eV": 1.67}]}, "structure": {"cell": {"a": 9.935}, "sites": [["In", "24d", 0.2864, 0, 0.25], ["Ga", "8a", 0, 0, 0], ["O", "48e", 0.0868, 0.1331, 0.6291]], "relaxed_in": "r²SCAN", "starting_structure": "an ordered model of a disordered alloy, made by putting other elements into a structure from the Materials Project or the Crystallography Open Database and relaxing it with the learned potential PET-OMat"}, "ground_state": {"method": "r²SCAN", "program": "our DFT code", "energy_above_hull_meV_per_atom": 39, "magnetic_order": "none"}, "notes_on_the_results": {"notes": ["VASP then ran HSE06 on four of the defect's structures and on the perfect cell, with the atoms held. Those are the states that were stable in r²SCAN or might become so, and the hybrid hasn't tested any other charge. The valence-band top is the perfect cell's highest level, moved by r²SCAN's step from its k-point to the true top, and the gap of 2.7 eV is HSE06's by our DFT code.", "As the Fermi level rises through the gap, the defect's charge goes from +1 to −1. (+1/−1) lies 1.08 eV above the valence-band top and 1.67 eV below the conduction-band bottom. It takes more than one electron at once (negative U), and there the charge 0 lies 0.33 eV higher.", "Counting from the valence-band top, the study from r²SCAN's energies, in the same gap, has (+1/−1) at 1.00 eV.", "At a charge of −1, it has 6 O at 2.08 to 2.19 Å, where In had 6 O at 2.13 to 2.22 Å. At a charge of +1, it has 6 O at 2.01 to 2.12 Å, where In had 6 O at 2.13 to 2.22 Å, and lies 0.3 Å off the site, and 2 O atoms have moved 0.7 Å off their sites.", "At a charge of +1, HSE06 leaves a force of 1.0 eV/Å, net of any in the perfect cell, on an atom, so that state might gain up to some tenths of an eV by relaxing.", "HSE06 often makes so wide a gap too narrow, by a few tenths of an eV or, in the widest, by over 2 eV, so levels may lie further from one edge or both than is given, and one just inside the true gap may be missed.", "The remaining notes are on the crystal's structure and ground state.", "Another structure of this formula, one from Alexandria in space group R-3, lies 19 meV per atom below the crystal."]}, "run_times": {"this_property": ["Our DFT code, r²SCAN single point (40 atoms, 3×3×3 k-mesh): 15 s on 4 vCPUs (Intel Xeon Platinum 8259CL).", "Our DFT code, HSE06 single point with band energies (40 atoms, 3×3×3 k-mesh, bands at 2 k-points): 2.5 min on 16 vCPUs (AMD EPYC).", "Our DFT code, r²SCAN single point with band energies (40 atoms, 32 k-points, bands at 4 k-points): 28 s on 4 vCPUs (AMD EPYC).", "Our DFT code, r²SCAN DFPT Γ-point phonons, permittivity and Born charges with their ground state (40 atoms, 32 k-points, 32-point k-mesh for the density and further k-points of its own for the field's response): 2.5 min on 16 vCPUs (AMD EPYC).", "pydefect, finite-size charge corrections, 22 runs: 2 to 4 s each on 4 vCPUs (AMD EPYC), summing to 55 s.", "Its runs, timed or not, include those on the perfect crystal, and the semilocal search for the defect's structures."]}}